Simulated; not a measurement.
{"formula": "Si3N4", "space_group": "Fd-3m", "property": "elastic stiffness", "method": {"name": "r²SCAN, from the stresses under strains of about 1% with the atoms relaxed, at 0 K", "program": "dft", "known_error": "In our tests of r²SCAN on semiconductors and insulators without moments, the bulk modulus was typically 6% from the measured one (167 crystals), and the shear modulus 4%, mostly too high (57)."}, "notes": ["The constants are the independent ones, in Voigt's notation.", "The first three moduli are a polycrystal's, as Hill's means of Reuss's and Voigt's bounds, and they give the sound speeds and the Debye temperature. The hydrostatic bulk modulus is a single crystal's, in the limit of zero pressure. The minimum conductivity is Cahill's estimate of what vibrations alone would carry in the same solid fully disordered, at high temperature, and isn't the crystal's.", "An elastically stable crystal can still have unstable vibrations.", "The remaining notes are on the crystal's structure and ground state.", "The gap in r²SCAN is typically 20 to 30% too narrow, by our tests."], "values": {"bulk_modulus_GPa": 322, "shear_modulus_GPa": 274, "young_modulus_GPa": 640, "poisson_ratio": 0.17, "elastically_stable": true, "elastic_constants_GPa": {"C11": 565, "C12": 200, "C44": 359}, "density_g_per_cm3": 4.03, "hydrostatic_bulk_modulus_GPa": 322, "bulk_modulus_bounds_GPa": [322, 322], "shear_modulus_bounds_GPa": [259, 289], "universal_anisotropy_index": 0.57, "bulk_over_shear_modulus": 1.17, "young_moduli_along_x_y_z_GPa": [460, 460, 460], "linear_compressibilities_along_x_y_z_per_TPa": [1.04, 1.04, 1.04], "longitudinal_sound_speed_km_per_s": 13.0, "transverse_sound_speed_km_per_s": 8.24, "mean_sound_speed_km_per_s": 9.06, "debye_temperature_K": 1336, "minimum_lattice_thermal_conductivity_W_per_m_K": 4.0}, "measured": ["Measured on Si3N4 (phase not stated): Debye temperature 1150 K.", "Measured on Si3N4 (amorphous): Debye temperature 985 K.", "Measured on Si3N4 (phase not stated): Debye temperature 1248 K.", "Measured: Poisson's ratio 0.28 (γ, 298 K).", "Measured: Young's modulus 583.8 GPa (cubic spinel (gamma), ceramic, Brillouin scattering).", "Measured: bulk modulus 300 GPa (cubic spinel, isentropic, Birch-Murnaghan fit to shock data, zero-pressure density assumed, shock Hugoniot measurement).", "Measured: bulk modulus 300 GPa (γ (cubic spinel), polycrystal).", "Measured: density 3.93 g/cm³ (γ, powder, X-ray density, X-ray diffraction).", "Measured: density 4 g/cm³ (cubic spinel, X-ray density, X-ray diffraction).", "Measured: density 3.93 g/cm³ (γ, structural data).", "Measured: longitudinal speed of sound 12.55 km/s (cubic spinel (gamma), ceramic, Brillouin scattering).", "Measured: shear modulus 148 GPa (γ, spinel, nanoindentation).", "Measured: transverse speed of sound 7.84 km/s (cubic spinel (gamma), ceramic, Brillouin scattering)."], "structure": {"origin_choice": 2, "cell": {"a": 7.73}, "sites": [["Si", "8a", 0.125, 0.125, 0.125], ["Si", "16d", 0.5, 0.5, 0.5], ["N", "32e", 0.2574, 0.2574, 0.2574]], "relaxed_in": "r²SCAN", "starting_structure": "a calculated one from the Open Quantum Materials Database"}, "ground_state": {"method": "r²SCAN", "program": "dft", "energy_above_hull_meV_per_atom": 161, "magnetic_order": "none"}, "notes_on_the_results": {"notes": ["The remaining notes are on the crystal's structure and ground state.", "The crystal lies 161 meV per atom above another structure of this formula, a measured one (COD 2102550) in space group P6_3/m."]}, "run_times": {"this_property": ["r²SCAN relaxation in a fixed cell for the elastic constants, 2 runs (14 atoms, 6×6×6 k-mesh): 7 s (3 steps) and 11 s (4 steps) on 16 vCPUs."]}}